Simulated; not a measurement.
{"formula": "La3Cu4Ga4", "space_group": "Immm", "property": "Bader charges", "method": {"name": "r²SCAN, with Bader's analysis of the density", "program": "our DFT code", "known_error": "In our tests on over 100 crystals, our DFT code's and VASP's mean charges of an element differed by 0.01 e in the median, and by about 0.3 e at most, in perchlorates, where our DFT code's match a calculation with all the electrons."}, "notes": ["Sites are numbered by element in the order of the structure's list, and are given only where an element's atoms differ by 0.05 e or more.", "A Bader charge is not an oxidation state: in a salt it's usually smaller, and in an alloy it also counts how the atoms share the space.", "Our own script averages the atoms' charges, and gives any maximum of the density on a bond between two like atoms of a non-metal or metalloid to those atoms.", "Electrons between the atoms, as in an electride, count as an atom's unless the density has a maximum there."], "structure": {"cell": {"a": 4.236, "b": 4.335, "c": 24.829}, "sites": [["La", "2a", 0, 0, 0], ["La", "4j", 0.5, 0, 0.3473], ["Cu", "4i", 0, 0, 0.2498], ["Cu", "4j", 0.5, 0, 0.0997], ["Ga", "4i", 0, 0, 0.4484], ["Ga", "4j", 0.5, 0, 0.1999]], "relaxed_in": "r²SCAN", "starting_structure": "a calculated one from the Alexandria database"}, "values": {"mean_charges_e": {"La": 1.5, "Cu": -0.56, "Ga": -0.57}, "charges_of_unlike_sites_e": {"Cu1": -0.46, "Cu2": -0.66, "Ga1": -0.76, "Ga2": -0.37}, "mean_basin_volumes_Å3": {"La": 23.2, "Cu": 18.4, "Ga": 21.2}}, "ground_state": {"method": "r²SCAN", "program": "our DFT code", "energy_above_hull_meV_per_atom": 35, "magnetic_order": "none"}, "run_times": {"this_property": ["Our DFT code, r²SCAN single point with Bader charges (11 atoms, 400 k-points): 55 s on 4 vCPUs (AMD EPYC)."]}}